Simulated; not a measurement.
{"formula": "LaRhGeO", "space_group": "P4/nmm", "property": "plasma frequency and Fermi velocity", "method": {"name": "r²SCAN", "program": "The DFT code and BoltzTraP2 26.3.1", "known_error": "In our tests on 28 metals, its plasma frequencies missed the measured ones by 13% in the median and were mostly too high, most of all in the magnets Fe and FeSn, at 1.7 and 2.6 times the measured."}, "notes": ["BoltzTraP2 interpolated the bands from 354 irreducible k-points. The sums over the Fermi surface are at 300 K, without spin–orbit coupling. The plasma frequency is Drude's, unscreened. All electrons are taken to have one mean free path λ, which isn't calculated. Correlations that make electrons heavier are left out."], "structure": {"origin_choice": 2, "cell": {"a": 4.123, "c": 8.711}, "sites": [["La", "2c", 0.25, 0.25, 0.3628], ["Rh", "2a", 0.75, 0.25, 0], ["Ge", "2c", 0.25, 0.25, 0.8525], ["O", "2b", 0.75, 0.25, 0.5]], "relaxed_in": "r²SCAN", "starting_structure": "a calculated one, made by putting other elements into a structure from the Materials Project or the Crystallography Open Database and relaxing it with the learned potential PET-OMat"}, "values": {"plasma_frequency_eV": 2.57, "rms_fermi_velocity_1e5_m_per_s": 4.35, "resistivity_times_mean_free_path_1e-16_ohm_m2": 36.4, "lowest_plasma_frequency_eV": 0.96, "highest_plasma_frequency_eV": 3.08, "resistivity_times_mean_free_path_along_best_axis_1e-16_ohm_m2": 26.9, "resistivity_times_mean_free_path_along_worst_axis_1e-16_ohm_m2": 122}, "ground_state": {"method": "r²SCAN", "program": "dft", "energy_above_hull_meV_per_atom": 0, "magnetic_order": "none"}, "notes_on_the_results": {"notes": ["The plasma frequency is 3.08 eV in the ab plane and 0.96 along c, with a root mean square of 2.57. On their own k-mesh, these sums have 0.25 states per eV and atom at the Fermi level.", "The resistivity times λ is 26.9 × 10⁻¹⁶ Ω m² in the ab plane and 122 along c, with a harmonic mean of 36.4."]}, "run_times": {"this_property": ["r²SCAN single point with band energies, 2 runs (8 atoms, 294 k-points): 14 s (bands at 60 k-points) and 17 s (bands at 147 k-points) on 4 vCPUs (AMD EPYC).", "r²SCAN single point with band energies, 3 runs (8 atoms, 294 k-points): from 10 s (bands at 354 k-points) to 13 s (bands at 320 k-points) on 16 vCPUs (AMD EPYC), summing to 35 s.", "BoltzTraP2, band interpolation and Boltzmann transport, 3 runs (8 atoms, 5 bands): from 3 s (60 irreducible k-points) to 4 s (354 irreducible k-points) on 4 vCPUs (Intel Xeon), summing to 10 s.", "Together these used 12 vCPU-minutes."]}}